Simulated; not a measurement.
{"subject": "Segregation of Au to the coincidence interface of Ru(0001) with Ti-terminated TiN(111)", "series": ["Guests at the coincidence interface of Ru(0001) with Ti-terminated TiN(111), in which the guest changes", "Au at the interfaces of Ru (hcp), in which the other material or the faces that meet changes"], "method": "Plane-wave PAW r²SCAN, at a cutoff of 510 eV, with no spin–orbit coupling, zero-point energy or entropy. The periodic cell has 187 sites and one guest for every 1.01 nm² of the interface, 10.8 Å from its images. Its size is fixed, and its second interface, whose atoms are held, is 12.9 Å away across the Ru. The learned potential PET-MAD proposed forms at the interface from 27 starts. r²SCAN relaxed 7 of those forms, mostly the likeliest to be lowest. The perfect crystal, in a cell of 96 sites, was searched likewise. The starts had the guest both on sites and in holes, and an atom that it replaces goes to the perfect crystal. A guest beside a vacancy wasn't tried, and a large one may lie lower there. Nor was it tried on the sites of the TiN or inside that, where it may lie lower. Relaxations ran to 0.015 eV/Å, looser than the program's default, on 4 k-points with a Gaussian smearing of 0.25 eV. Each energy is a single point on 25 k-points, at a smearing of 0.15 eV, with a search for lower electronic states, extrapolated to no smearing. In those the program solves a few k-points and interpolates to the rest, which isn't its default, and the search's trials take a coarser mesh. The other cells' meshes are about as dense. The other methods are such single points on r²SCAN's lowest structures, scaled to their own volume of Ru: PBEsol (480 eV, lengths × 0.9954) and RPBE (480 eV, lengths × 1.0116). Neighbours are an element's atoms up to 1.25 times as far as its nearest. A segregation energy is a form's energy less that of the guest's lowest form in the perfect crystal, so a negative one means that the interface binds it. Whether the guest would dissolve or precipitate isn't tested.", "known_errors": "In our tests on 6 cases at interfaces, twice the area moved the lowest segregation energy by 0.04 eV on average (8% of the mean size, and at most 0.11 eV), and the change in the work of separation by 0.07 eV on average (8% of the mean size, and at most 0.18 eV). Harder searches on other potentials found a form over 0.05 eV lower, in the bulk or at the interface, in none of 20 random cases, and on the faces in 4 of 20. None of those tests had a compound wire or SiO2. ", "lab_check": "Too few measurements could be compared to pass or fail our segregation energies at interfaces. Against the only one, a loosely measured enthalpy at Al's interface with Al₂O₃, r²SCAN bound the guest too weakly, by 57% of the measured size.", "clean_interface": {"method": "r²SCAN", "surface_cells_of_wire_and_partner": [16, 13], "angle_between_their_shortest_lattice_vectors_deg": 13.9, "wire_strain_percent": 0, "partner_principal_strains_percent": [0.3, 0.3], "wire_thickness_A": 12.9, "partner_thickness_A": 9.5, "wire_atoms_in_a_full_layer": 16, "wire_atoms_added_at_the_interface": 0, "wires_outer_layers": [{"atoms": 16, "spacing_from_the_partners_first_layer_A": 2.24}], "pairs_across_the_interface": {"Ru-N": {"shortest_A": 3.45}, "Ru-Ti": {"shortest_A": 2.41, "within_3.67_A": {"pairs_per_nm2": 53.3, "mean_A": 2.99}}}, "work_of_separation_J_m2": 5.19, "work_of_parting_one_layer_within_the_wire_J_m2": 4.95, "found_by": "learned potentials' searches over translations and the number of the wire's atoms, with the lowest forms relaxed in r²SCAN. The orientation and termination were chosen, and the interface was kept sharp."}, "in_the_perfect_crystal": [{"form": "in place of Ru", "r²SCAN": {"site_without_the_guest": {"neighbours": "12 Ru at a mean 2.67 Å", "Voronoi_volume_A3": 13.5}, "guest_to_neighbours_A": {"Ru": [2.69, 2.69, 2.7, 2.7, 2.7, 2.7, 2.74, 2.74, 2.74, 2.74, 2.74, 2.74]}, "guest_Voronoi_volume_A3": 14.2, "largest_move_of_the_host_A": 0.06, "guest_Bader_charge_e": -0.49, "guest_Hirshfeld_moment_muB": 0.0}, "PBEsol": {"guest_Hirshfeld_moment_muB": 0.0}, "RPBE": {"guest_Hirshfeld_moment_muB": 0.0}}], "at_the_interface": [{"form": "in place of Ru, 1.1 Å from the plane", "such_places_per_nm2": 0.99, "r²SCAN": {"site_without_the_guest": {"neighbours": "9 Ru at a mean 2.67 Å, 3 Ti at a mean 2.83 Å and 1 N at a mean 3.45 Å", "Voronoi_volume_A3": 14.0}, "guest_to_neighbours_A": {"Ru": [2.7, 2.7, 2.7, 2.77, 2.77, 2.78, 2.78, 2.78, 2.78], "Ti": [2.76, 2.77, 2.77], "N": [3.3]}, "guest_Voronoi_volume_A3": 14.8, "largest_move_of_the_host_A": 0.06, "guest_Bader_charge_e": -0.88, "guest_Hirshfeld_moment_muB": 0.0, "segregation_energy_eV": -0.94}, "PBEsol": {"guest_Hirshfeld_moment_muB": 0.0}, "RPBE": {"guest_Hirshfeld_moment_muB": 0.0}}, {"form": "in place of Ru, 1.1 Å from the plane", "such_places_per_nm2": 2.96, "r²SCAN": {"site_without_the_guest": {"neighbours": "9 Ru at a mean 2.70 Å, 3 Ti at a mean 2.80 Å and 3 N at a mean 3.81 Å", "Voronoi_volume_A3": 14.2}, "guest_to_neighbours_A": {"Ti": [2.68, 2.69, 2.96], "Ru": [2.72, 2.75, 2.76, 2.76, 2.77, 2.78, 2.79, 2.8, 2.83], "N": [3.56, 3.79, 3.83]}, "guest_Voronoi_volume_A3": 15.0, "largest_move_of_the_host_A": 0.08, "guest_Bader_charge_e": -0.93, "guest_Hirshfeld_moment_muB": 0.0, "segregation_energy_eV": -0.91}}, {"form": "in place of Ru, 1.1 Å from the plane (the roomiest site)", "such_places_per_nm2": 2.96, "r²SCAN": {"site_without_the_guest": {"neighbours": "2 Ti at a mean 2.71 Å, 9 Ru at a mean 2.69 Å and 3 N at a mean 3.95 Å", "Voronoi_volume_A3": 14.3}, "guest_to_neighbours_A": {"Ti": [2.58, 2.82, 3.17], "Ru": [2.69, 2.73, 2.73, 2.75, 2.77, 2.77, 2.78, 2.79, 2.81], "N": [3.38, 4.07, 4.22]}, "guest_Voronoi_volume_A3": 15.1, "largest_move_of_the_host_A": 0.09, "guest_Bader_charge_e": -0.87, "guest_Hirshfeld_moment_muB": 0.0, "segregation_energy_eV": -0.84}}, {"form": "in place of Ru, 1.1 Å from the plane", "such_places_per_nm2": 2.96, "r²SCAN": {"site_without_the_guest": {"neighbours": "2 Ti at a mean 2.71 Å, 9 Ru at a mean 2.69 Å and 3 N at a mean 3.97 Å", "Voronoi_volume_A3": 14.2}, "guest_to_neighbours_A": {"Ti": [2.57, 2.82, 3.19], "Ru": [2.7, 2.71, 2.71, 2.74, 2.75, 2.78, 2.8, 2.8, 2.82], "N": [3.37, 4.04]}, "guest_Voronoi_volume_A3": 15.0, "largest_move_of_the_host_A": 0.09, "guest_Bader_charge_e": -0.86, "guest_Hirshfeld_moment_muB": 0.0, "segregation_energy_eV": -0.82}}, {"form": "in place of Ru, 1.1 Å from the plane", "such_places_per_nm2": 2.96, "r²SCAN": {"site_without_the_guest": {"neighbours": "1 Ti at a mean 2.45 Å and 9 Ru at a mean 2.70 Å", "Voronoi_volume_A3": 14.2}, "guest_to_neighbours_A": {"Ti": [2.51, 3.02, 3.06], "Ru": [2.71, 2.71, 2.73, 2.75, 2.76, 2.77, 2.8, 2.81, 2.83]}, "guest_Voronoi_volume_A3": 15.1, "largest_move_of_the_host_A": 0.11, "guest_Bader_charge_e": -0.88, "guest_Hirshfeld_moment_muB": 0.0, "segregation_energy_eV": -0.79}}, {"form": "in place of Ru, 1.2 Å from the plane", "such_places_per_nm2": 2.96, "r²SCAN": {"site_without_the_guest": {"neighbours": "1 Ti at a mean 2.41 Å and 9 Ru at a mean 2.66 Å", "Voronoi_volume_A3": 14.1}, "guest_to_neighbours_A": {"Ti": [2.46], "Ru": [2.68, 2.7, 2.71, 2.73, 2.73, 2.73, 2.74, 2.74, 2.79]}, "guest_Voronoi_volume_A3": 15.0, "largest_move_of_the_host_A": 0.11, "guest_Bader_charge_e": -0.78, "guest_Hirshfeld_moment_muB": 0.0, "segregation_energy_eV": -0.73}}, {"form": "in place of Ru, 3.3 Å from the plane (the tightest site)", "such_places_per_nm2": 2.96, "r²SCAN": {"site_without_the_guest": {"neighbours": "12 Ru at a mean 2.66 Å", "Voronoi_volume_A3": 13.3}, "guest_to_neighbours_A": {"Ru": [2.65, 2.67, 2.67, 2.7, 2.71, 2.72, 2.73, 2.73, 2.73, 2.75, 2.76, 2.77]}, "guest_Voronoi_volume_A3": 14.1, "largest_move_of_the_host_A": 0.14, "guest_Bader_charge_e": -0.47, "guest_Hirshfeld_moment_muB": 0.0, "segregation_energy_eV": -0.09}}], "lowest_form": {"segregation_energy_eV": {"r²SCAN": -0.94, "PBEsol": -0.95, "RPBE": -0.88}, "agreement": "The methods agree on the sign. In r²SCAN, PBEsol and RPBE the interface binds the guest. They span 0.07 eV, or 7% of the largest."}, "cohesion": {"method": "The cell is parted between its two materials by 13 Å of vacuum, with a dipole correction, and relaxed. The change in the work of separation is the guest's energy on the faces less that in its lowest form at the interface (Rice and Wang's measure), so a positive one strengthens it and a negative one embrittles it. This is ideal brittle parting, with no plasticity, and it matters only as far as the guest gathers there. r²SCAN relaxed 3 of the potential's forms on the faces. The two materials stay joined at the cell's second interface.", "lab_check": "This sort missed its lab check, of the sign of a guest's effect on adhesion. With the guest in the lowest form that counted on either face, r²SCAN (in some cases r²SCAN+rVV10) had the right sign in 12 of 13 cases where it lowers a measured adhesion, and in 6 of 11 where it raises one (3 of 11 before we found values on oxides' faces unsound, and stopped counting them). With the guest kept on the wire's face those were 9 of 13 and 9 of 11. Most of the measurements are loose, and a bare face can be far more reactive than a real one.", "doubts": ["Some of these results are doubtful; see the notes after them."], "with_the_guest_on_the_face_of_the_wire": {"form": "in place of Ru, 0.3 Å beyond the outermost plane of the face of Ru", "r²SCAN": {"site_without_the_guest": {"neighbours": "9 Ru at a mean 2.66 Å"}, "guest_off_that_site_A": 0.34, "guest_to_neighbours_A": {"Ru": [2.77, 2.77, 2.77, 2.77, 2.77, 2.77, 2.87, 2.87, 2.88]}, "largest_move_of_the_host_A": 0.05, "guest_Bader_charge_e": -0.49, "guest_Hirshfeld_moment_muB": 0.0, "change_in_work_function_eV": 0.02, "segregation_energy_eV": -1.62}, "PBEsol": {"guest_Hirshfeld_moment_muB": 0.0}, "RPBE": {"guest_Hirshfeld_moment_muB": 0.0}, "change_in_work_of_separation_eV_per_guest": {"r²SCAN": -0.69, "PBEsol": -0.6, "RPBE": -0.7}, "at_this_coverage": {"r²SCAN": {"J_m2": -0.11, "percent_of_the_clean_work": -2.1}}, "agreement": "The methods agree on the sign. In r²SCAN, PBEsol and RPBE it lowers the work of this parting, which isn't the easiest. They span 0.10 eV, or 14% of the largest."}, "with_the_guest_on_the_face_of_the_other_material": {"form": "added, 2.0 Å beyond the outermost plane of the face of TiN", "r²SCAN": {"guest_to_neighbours_A": {"Ti": [2.66, 2.66, 2.66], "N": [3.14]}, "largest_move_of_the_host_A": 0.02, "guest_Bader_charge_e": -0.86, "guest_Hirshfeld_moment_muB": 0.11, "change_in_work_function_eV": -0.2, "segregation_energy_eV": -2.22}, "PBEsol": {"guest_Hirshfeld_moment_muB": 0.11}, "RPBE": {"guest_Hirshfeld_moment_muB": 0.12}, "change_in_work_of_separation_eV_per_guest": {"r²SCAN": -1.28, "PBEsol": -1.07, "RPBE": -1.57}, "at_this_coverage": {"r²SCAN": {"J_m2": -0.2, "percent_of_the_clean_work": -3.9}}, "agreement": "The methods agree on the sign. In r²SCAN, PBEsol and RPBE it lowers the work of separation of the interface. They span 0.50 eV, or 32% of the largest."}, "notes_on_the_results": {"doubts": ["In r²SCAN, PBEsol and RPBE, on the faces, the cell without the guest is magnetic, and the guest can change its moments.", "The clean Ru parts more easily within itself, so this isn't where the joint would break, and its own atoms may also gain by staying on the other face."]}}, "structure": {"about": "The lowest form at the interface, relaxed in r²SCAN, in Å, from the guest outwards. The interface is normal to z.", "cell": [[10.817, 0.0, 0.0], [-5.409, 9.368, 0.0], [5.409, -3.123, 22.366]], "atoms": "Au 0.00 0.00 0.00; Ru 2.70 0.04 -0.14; Ru -1.31 -2.36 -0.14; Ru -1.38 2.32 -0.14; Ti -1.65 0.50 2.15; Ti 0.41 -1.69 2.15; Ti 1.27 1.19 2.15; Ru 1.39 2.40 -0.10; Ru 1.38 -2.41 -0.10; Ru -2.77 0.01 -0.10; Ru 0.01 1.57 -2.29; Ru -1.37 -0.77 -2.29; Ru 1.36 -0.80 -2.29; N 0.01 0.00 3.30; Ru 2.69 1.57 -2.28; Ru -2.71 1.54 -2.28; Ru 0.02 -3.12 -2.29; Ti -0.80 3.40 2.08; Ti -2.53 -2.40 2.08; Ti 3.36 -1.00 2.08; Ru 0.00 0.00 -4.38; N -2.88 -0.73 3.30; N 0.83 2.86 3.30; N -2.05 2.17 3.28; N 2.08 -2.14 3.29; N -0.85 -2.88 3.28; N 2.93 0.70 3.28; Ru 4.03 -2.38 -0.11; Ru -4.08 -2.30 -0.11; Ru 0.05 4.69 -0.11; Ru -2.71 -3.10 -2.28; Ru -1.33 3.90 -2.28; Ru 4.04 -0.80 -2.28; Ru -4.11 2.30 -0.24; Ru -4.09 -0.77 -2.27; Ru 1.37 3.93 -2.28; Ru 2.72 -3.15 -2.28; Ti -1.23 -1.21 4.48; Ti -0.42 1.67 4.48; Ti 1.67 -0.47 4.48; Ti -4.52 -0.26 2.09; Ti 2.05 4.05 2.09; Ti -3.65 2.70 2.10; Ti 2.50 -3.80 2.09; Ti -0.50 -4.53 2.10; Ti 4.19 1.82 2.10; Ru -1.34 2.34 -4.39; Ru -1.35 -2.34 -4.39; Ru 2.70 0.00 -4.39; Ru -2.71 -0.01 -4.39; Ru 1.35 2.36 -4.39; Ru 1.37 -2.35 -4.39; Ru -2.62 -4.60 -0.14; Ru 5.30 0.03 -0.14; Ru -2.67 4.57 -0.14; Ti -3.32 0.96 4.47; Ti 0.84 -3.37 4.47; Ti 2.51 2.40 4.47; N -1.66 0.47 5.74; N 0.43 -1.68 5.74; N 1.25 1.20 5.74; Ru -4.03 3.89 -2.33; N -4.94 1.44 3.23; N 3.74 3.56 3.23; N 1.23 -5.01 3.23; Ru -5.43 1.55 -2.33; N 5.03 -1.44 3.26; Ti -2.49 3.85 4.47; Ti 3.75 -2.63 4.48; Ti -2.08 -4.09 4.47; Ti 4.59 0.24 4.47; Ru -4.06 -2.34 -4.39; Ru 0.01 4.69 -4.38; Ru -4.05 2.33 -4.41; Ru 4.06 -2.35 -4.38; Ti 5.42 -3.12 2.10; Ru 5.41 -3.12 -2.25; N -0.84 3.36 5.72; N -2.49 -2.42 5.72; N 3.34 -0.96 5.72; Ru -1.34 -0.78 -6.56; Ru 0.00 1.56 -6.56; Ru 1.36 -0.78 -6.56; N 4.16 -4.30 3.27; Ru -2.68 4.68 -4.39; Ru -5.42 -0.02 -4.40; Ti 0.01 0.00 7.00; Ru -5.34 4.66 -0.25; Ru -6.78 2.41 -0.24; Ru -2.69 1.54 -6.54; Ru 0.02 -3.11 -6.54; Ru 2.69 1.56 -6.54; N -3.74 2.65 5.70; N -0.41 -4.57 5.70; N 4.17 1.92 5.70; N 2.50 -3.84 5.71; Ti -2.90 -0.73 6.96; Ti 0.83 2.88 6.96; Ti 2.09 -2.15 6.96; Ti -2.08 2.16 6.97; Ti -0.82 -2.89 6.97; Ti 2.92 0.72 6.97; Ti -5.40 3.12 4.43; Ru -1.34 3.89 -6.56; Ru -2.69 -3.11 -6.56; Ru 4.05 -0.78 -6.56; Ru -4.05 -0.79 -6.56; Ru 1.35 3.91 -6.56; Ru 2.72 -3.12 -6.56; Ru -6.76 3.93 -2.33; Ti 6.68 -1.93 4.48; N -1.21 -1.24 8.20; N -0.46 1.67 8.20; N 1.69 -0.44 8.20; Ru -5.40 4.70 -4.41; Ru -6.77 2.34 -4.41; N 5.42 -3.13 5.72; N 6.26 -0.25 5.71; N 7.07 -3.63 3.27; Ru -4.04 3.90 -6.53; Ru -5.41 1.55 -6.53; Ti -4.98 1.44 6.95; Ti 3.75 3.59 6.95; Ti 1.25 -5.04 6.95; Ru 0.01 0.00 -8.69; Ti 5.02 -1.43 6.96; Ti 5.82 -4.82 4.48; N -3.34 0.95 8.16; N 0.86 -3.38 8.16; N 2.50 2.42 8.16; Ru 5.41 -3.12 -6.56; Ru -1.37 2.32 -8.67; Ru -1.32 -2.35 -8.67; Ru -2.69 -0.03 -8.67; Ru 2.70 0.03 -8.67; Ru 1.33 2.35 -8.67; Ru 1.38 -2.32 -8.67; Ti 4.15 -4.32 6.96; N 4.60 0.26 8.14; N 3.76 -2.62 8.17; Ti -1.74 0.41 9.33; Ti 1.23 1.30 9.33; Ti 0.52 -1.72 9.33; Ru -4.05 2.31 -8.62; Ru -4.04 -2.35 -8.68; Ru -0.01 4.68 -8.68; Ru 4.06 -2.33 -8.68; Ti -2.48 -2.45 9.34; Ti 3.37 -0.93 9.34; Ru -6.76 3.91 -6.53; Ru -2.69 4.67 -8.65; Ru -5.42 0.00 -8.65; N -5.40 3.12 8.12; N 2.89 -5.52 8.14; Ru -8.12 4.71 -4.40; Ti -3.77 2.64 9.30; Ti -0.39 -4.59 9.30; Ti 4.18 1.95 9.30; Ti 2.55 -3.84 9.35; Ti 7.08 -3.62 6.96; N 6.68 -1.95 8.17; N 7.49 -5.29 5.71; Ru -1.32 -0.82 -10.83; Ru -0.04 1.56 -10.83; Ru 1.38 -0.74 -10.83; N 5.80 -4.81 8.17; Ru -5.38 4.70 -8.62; Ru -6.78 2.36 -8.62; Ti 5.41 -3.12 9.33; Ti 6.23 -0.28 9.35; Ru -2.78 1.48 -10.81; Ru 0.12 -3.15 -10.81; Ru 2.68 1.67 -10.81; Ru -1.37 3.88 -10.81; Ru -2.67 -3.13 -10.81; Ru 4.06 -0.76 -10.81; Ru -4.12 -0.82 -10.81; Ru 1.36 3.98 -10.81; Ru 2.77 -3.17 -10.81; Ti 4.54 -5.99 9.34; Ru -4.03 3.84 -10.70; Ru -5.47 1.57 -10.70; Ru 5.42 -3.12 -10.80; N 8.75 -4.11 8.14; Ru -8.10 4.69 -8.65; Ti 7.47 -5.25 9.35; Ru -6.71 3.95 -10.70"}, "run_times": ["relaxations with the learned potential PET-MAD, which propose the guest's sites, 3 runs (96 to 187 atoms): 124 to 209 s each on 16 vCPUs (AMD EPYC, Intel Xeon).", "r²SCAN relaxation, 5 runs (96 to 187 atoms): 80 to 868 s each on 8 vCPUs (AMD EPYC, AMD EPYC 9755).", "r²SCAN single point, with a search for lower electronic states, in the DFT code, 2 runs (96 atoms): 664 to 1,088 s each on 8 vCPUs (AMD EPYC, AMD EPYC 9755).", "PBEsol stresses of the perfect crystal, for its lattice, in the DFT code (2 atoms): 13 s on 16 vCPUs (AMD EPYC).", "PBEsol single point, with a search for lower electronic states, in the DFT code, 2 runs (96 atoms): 578 to 643 s each on 8 vCPUs (AMD EPYC, AMD EPYC 9755).", "RPBE stresses of the perfect crystal, for its lattice, in the DFT code (2 atoms): 13 s on 16 vCPUs (AMD EPYC).", "RPBE single point, with a search for lower electronic states, in the DFT code, 2 runs (96 atoms): 588 to 700 s each on 8 vCPUs (AMD EPYC, AMD EPYC 9755).", "r²SCAN relaxation, 8 runs (187 atoms): 198 to 527 s each on 16 vCPUs (AMD EPYC, AMD EPYC 9755, Intel Xeon).", "r²SCAN single point, with a search for lower electronic states, in the DFT code, 2 runs (187 atoms): 74 to 123 s each on one H200.", "r²SCAN single point, with a search for lower electronic states, in the DFT code, in which at least one calculation stopped for want of memory: 69 s on 16 vCPUs (AMD EPYC).", "r²SCAN single point, with a search for lower electronic states, in the DFT code (187 atoms): 1,068 s on 32 vCPUs (AMD EPYC).", "r²SCAN single point, with a search for lower electronic states, in the DFT code, 6 runs (187 atoms): 1,355 to 1,677 s each on 16 vCPUs (AMD EPYC).", "PBEsol single point, with a search for lower electronic states, in the DFT code, 4 runs (187 to 188 atoms): 45 to 82 s each on one H100.", "PBEsol single point, with a search for lower electronic states, in the DFT code (187 atoms): 73 s on one H200.", "RPBE single point, with a search for lower electronic states, in the DFT code, 5 runs (187 to 188 atoms): 41 to 78 s each on one H100.", "r²SCAN relaxation (187 atoms): 51 s on one H200.", "r²SCAN relaxation, 4 runs (187 to 188 atoms): 45 to 56 s each on one H100.", "r²SCAN single point, with a search for lower electronic states, in the DFT code, 3 runs (187 to 188 atoms): 85 to 96 s each on one H100."]}